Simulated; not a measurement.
{"formula": "La3WO7", "space_group": "P2_1/m", "property": "infrared spectrum", "method": {"name": "r²SCAN+U (U = 3 eV on W), from the harmonic vibrations at Γ and the Born charges, with those charges from Berry phases, and with the electronic permittivity in HSE06", "program": "dft", "known_error": "In our tests of r²SCAN on 200 measured infrared and Raman lines of 41 crystals, half of the frequencies were within 1.6% and nine in ten within 7%, soft ones worst, but no intensity was compared with a measurement; none of those tests was on a magnet."}, "notes": ["In our tests HSE06's electronic permittivity was 5% below the measured one in MnO, and 7 to 25% below PBEsol+U's in four oxides.", "By symmetry, the optical modes are 16Ag + 11Bg, seen in Raman spectra alone; and 16Au + 20Bu, seen in infrared spectra alone.", "Only a few kinds of bond are examined in naming a mode's motion, so it may also stretch others.", "The lines are at their harmonic, transverse frequencies. Stability away from Γ wasn't calculated. Intensities are areas, averaged over directions and for a mole of the formula as it's written. A relative one has the largest as 100, and is null where symmetry forbids the line. Brackets give the direction of the field that is absorbed. Only the main shares of the kinetic energy are given.", "The values leave out spin–orbit coupling.", "The remaining notes are on the crystal's structure and ground state.", "The gap in r²SCAN+U may be too narrow, but a U on Mo or W can also open a gap in a crystal that is really a metal.", "The magnetic orders were compared without spin–orbit coupling, which is strong on W, and can change which is lowest.", "r²SCAN+U can choose the wrong magnetic order, or give one to a crystal that really has none.", "A U can give moments to a compound with one d electron that really has none, as it does the metal SrVO₃, and VO₂, whose ions really pair.", "With a U, an order of the d orbitals can distort a crystal far more than it really does."], "caution": "Some of these results are doubtful; see the notes after them.", "values": {"infrared_active_lines": 36, "strongest_line_cm-1": 238, "its_intensity_km_per_mol": 1775, "total_intensity_km_per_mol": 12775, "highest_polar_longitudinal_frequency_cm-1": 695, "lines": [{"frequency_cm-1": 14, "symmetry": "Au (∥ b)", "relative_intensity": 1, "raman_active": false, "kinetic_energy": "La 89%"}, {"frequency_cm-1": 36, "symmetry": "Bu (⊥ b)", "relative_intensity": 20, "raman_active": false, "kinetic_energy": "La 79%"}, {"frequency_cm-1": 75, "symmetry": "Au (∥ b)", "relative_intensity": 0, "raman_active": false, "kinetic_energy": "La 84%"}, {"frequency_cm-1": 78, "symmetry": "Bu (⊥ b)", "relative_intensity": 2, "raman_active": false, "kinetic_energy": "La 66%, W 25%"}, {"frequency_cm-1": 85, "symmetry": "Ag", "relative_intensity": null, "raman_active": true, "kinetic_energy": "La 96%"}, {"frequency_cm-1": 100, "symmetry": "Au (∥ b)", "relative_intensity": 0, "raman_active": false, "kinetic_energy": "W 42%, La 40%, O 17%"}, {"frequency_cm-1": 100, "symmetry": "Bg", "relative_intensity": null, "raman_active": true, "kinetic_energy": "O 55%, La 45%"}, {"frequency_cm-1": 104, "symmetry": "Bu (⊥ b)", "relative_intensity": 33, "raman_active": false, "kinetic_energy": "La 74%, O 24%"}, {"frequency_cm-1": 113, "symmetry": "Au (∥ b)", "relative_intensity": 1, "raman_active": false, "kinetic_energy": "W 45%, La 33%, O 21%"}, {"frequency_cm-1": 115, "symmetry": "Ag", "relative_intensity": null, "raman_active": true, "kinetic_energy": "La 81%, O 19%"}, {"frequency_cm-1": 117, "symmetry": "Au (∥ b)", "relative_intensity": 0, "raman_active": false, "kinetic_energy": "La 84%"}, {"frequency_cm-1": 124, "symmetry": "Bu (⊥ b)", "relative_intensity": 1, "raman_active": false, "kinetic_energy": "La 60%, W 34%"}, {"frequency_cm-1": 127, "symmetry": "Au (∥ b)", "relative_intensity": 3, "raman_active": false, "kinetic_energy": "La 61%, W 35%"}, {"frequency_cm-1": 134, "symmetry": "Ag", "relative_intensity": null, "raman_active": true, "kinetic_energy": "O 74%, La 26%"}, {"frequency_cm-1": 134, "symmetry": "Ag", "relative_intensity": null, "raman_active": true, "kinetic_energy": "La 96%"}, {"frequency_cm-1": 147, "symmetry": "Au (∥ b)", "relative_intensity": 0, "raman_active": false, "kinetic_energy": "W 44%, O 39%, La 17%"}, {"frequency_cm-1": 151, "symmetry": "Bu (⊥ b)", "relative_intensity": 52, "raman_active": false, "kinetic_energy": "La 51%, O 37%"}, {"frequency_cm-1": 159, "symmetry": "Bg", "relative_intensity": null, "raman_active": true, "kinetic_energy": "La 55%, O 45%"}, {"frequency_cm-1": 172, "symmetry": "Bg", "relative_intensity": null, "raman_active": true, "kinetic_energy": "La 88%"}, {"frequency_cm-1": 184, "symmetry": "Ag", "relative_intensity": null, "raman_active": true, "kinetic_energy": "La 78%, O 22%"}, {"frequency_cm-1": 188, "symmetry": "Bu (⊥ b)", "relative_intensity": 0, "raman_active": false, "kinetic_energy": "La 77%"}, {"frequency_cm-1": 203, "symmetry": "Bu (⊥ b)", "relative_intensity": 0, "raman_active": false, "kinetic_energy": "La 62%, O 24%"}, {"frequency_cm-1": 207, "symmetry": "Au (∥ b)", "relative_intensity": 13, "raman_active": false, "kinetic_energy": "O 59%, W 30%"}, {"frequency_cm-1": 207, "symmetry": "Ag", "relative_intensity": null, "raman_active": true, "kinetic_energy": "O 97%"}, {"frequency_cm-1": 214, "symmetry": "Bu (⊥ b)", "relative_intensity": 7, "raman_active": false, "kinetic_energy": "W 67%, La 22%"}, {"frequency_cm-1": 238, "symmetry": "Au (∥ b)", "relative_intensity": 100, "raman_active": false, "kinetic_energy": "O 77%, W 15%"}, {"frequency_cm-1": 242, "symmetry": "Bu (⊥ b)", "relative_intensity": 26, "raman_active": false, "kinetic_energy": "O 65%, La 25%"}, {"frequency_cm-1": 245, "symmetry": "Ag", "relative_intensity": null, "raman_active": true, "kinetic_energy": "O 100%"}, {"frequency_cm-1": 266, "symmetry": "Au (∥ b)", "relative_intensity": 0, "raman_active": false, "kinetic_energy": "O 80%, W 17%"}, {"frequency_cm-1": 267, "symmetry": "Au (∥ b)", "relative_intensity": 0, "raman_active": false, "kinetic_energy": "O 89%"}, {"frequency_cm-1": 269, "symmetry": "Bu (⊥ b)", "relative_intensity": 17, "raman_active": false, "kinetic_energy": "O 70%, La 25%"}, {"frequency_cm-1": 274, "symmetry": "Bg", "relative_intensity": null, "raman_active": true, "kinetic_energy": "O 98%"}, {"frequency_cm-1": 276, "symmetry": "Bu (⊥ b)", "relative_intensity": 63, "raman_active": false, "kinetic_energy": "O 81%, La 18%"}, {"frequency_cm-1": 293, "symmetry": "Bg", "relative_intensity": null, "raman_active": true, "kinetic_energy": "O 95%"}, {"frequency_cm-1": 301, "symmetry": "Ag", "relative_intensity": null, "raman_active": true, "kinetic_energy": "O 86%"}, {"frequency_cm-1": 303, "symmetry": "Au (∥ b)", "relative_intensity": 3, "raman_active": false, "kinetic_energy": "O 91%"}, {"frequency_cm-1": 316, "symmetry": "Bu (⊥ b)", "relative_intensity": 37, "raman_active": false, "kinetic_energy": "O 92%"}, {"frequency_cm-1": 323, "symmetry": "Bg", "relative_intensity": null, "raman_active": true, "kinetic_energy": "O 100%"}, {"frequency_cm-1": 329, "symmetry": "Bu (⊥ b)", "relative_intensity": 96, "raman_active": false, "kinetic_energy": "O 74%, W 17%"}, {"frequency_cm-1": 332, "symmetry": "Ag", "relative_intensity": null, "raman_active": true, "kinetic_energy": "O 98%"}, {"frequency_cm-1": 335, "symmetry": "Au (∥ b)", "relative_intensity": 52, "raman_active": false, "kinetic_energy": "O 90%"}, {"frequency_cm-1": 344, "symmetry": "Ag", "relative_intensity": null, "raman_active": true, "kinetic_energy": "O 99%"}, {"frequency_cm-1": 347, "symmetry": "Bg", "relative_intensity": null, "raman_active": true, "kinetic_energy": "O 98%"}, {"frequency_cm-1": 354, "symmetry": "Bu (⊥ b)", "relative_intensity": 14, "raman_active": false, "kinetic_energy": "O 85%"}, {"frequency_cm-1": 370, "symmetry": "Ag", "relative_intensity": null, "raman_active": true, "kinetic_energy": "O 97%"}, {"frequency_cm-1": 393, "symmetry": "Bu (⊥ b)", "relative_intensity": 2, "raman_active": false, "kinetic_energy": "O 93%"}, {"frequency_cm-1": 406, "symmetry": "Bu (⊥ b)", "relative_intensity": 12, "raman_active": false, "kinetic_energy": "O 93%"}, {"frequency_cm-1": 415, "symmetry": "Ag", "relative_intensity": null, "raman_active": true, "kinetic_energy": "O 100%"}, {"frequency_cm-1": 419, "symmetry": "Bu (⊥ b)", "relative_intensity": 22, "raman_active": false, "kinetic_energy": "O 96%", "motion": "stretches W–O"}, {"frequency_cm-1": 430, "symmetry": "Au (∥ b)", "relative_intensity": 3, "raman_active": false, "kinetic_energy": "O 97%", "motion": "stretches W–O"}, {"frequency_cm-1": 431, "symmetry": "Ag", "relative_intensity": null, "raman_active": true, "kinetic_energy": "O 100%"}, {"frequency_cm-1": 436, "symmetry": "Bg", "relative_intensity": null, "raman_active": true, "kinetic_energy": "O 98%"}, {"frequency_cm-1": 459, "symmetry": "Bu (⊥ b)", "relative_intensity": 19, "raman_active": false, "kinetic_energy": "O 94%"}, {"frequency_cm-1": 493, "symmetry": "Au (∥ b)", "relative_intensity": 16, "raman_active": false, "kinetic_energy": "O 93%", "motion": "stretches W–O"}, {"frequency_cm-1": 494, "symmetry": "Bg", "relative_intensity": null, "raman_active": true, "kinetic_energy": "O 99%", "motion": "stretches W–O"}, {"frequency_cm-1": 501, "symmetry": "Ag", "relative_intensity": null, "raman_active": true, "kinetic_energy": "O 100%"}, {"frequency_cm-1": 507, "symmetry": "Bu (⊥ b)", "relative_intensity": 14, "raman_active": false, "kinetic_energy": "O 97%"}, {"frequency_cm-1": 550, "symmetry": "Bu (⊥ b)", "relative_intensity": 49, "raman_active": false, "kinetic_energy": "O 96%", "motion": "stretches W–O"}, {"frequency_cm-1": 581, "symmetry": "Au (∥ b)", "relative_intensity": 39, "raman_active": false, "kinetic_energy": "O 99%", "motion": "stretches W–O"}, {"frequency_cm-1": 590, "symmetry": "Ag", "relative_intensity": null, "raman_active": true, "kinetic_energy": "O 100%", "motion": "stretches W–O"}, {"frequency_cm-1": 631, "symmetry": "Bg", "relative_intensity": null, "raman_active": true, "kinetic_energy": "O 100%", "motion": "stretches W–O"}, {"frequency_cm-1": 730, "symmetry": "Ag", "relative_intensity": null, "raman_active": true, "kinetic_energy": "O 100%", "motion": "stretches W–O"}, {"frequency_cm-1": 806, "symmetry": "Bg", "relative_intensity": null, "raman_active": true, "kinetic_energy": "O 100%", "motion": "stretches W–O"}]}, "structure": {"cell": {"a": 6.674, "b": 7.773, "c": 6.779, "beta": 111.59}, "sites": [["La", "2a", 0, 0, 0], ["La", "2e", 0.0828, 0.25, 0.5278], ["La", "2e", 0.5269, 0.25, 0.0772], ["W", "2d", 0.5, 0, 0.5], ["O", "2e", 0.1501, 0.25, 0.8885], ["O", "2e", 0.4281, 0.25, 0.4345], ["O", "2e", 0.9023, 0.25, 0.1631], ["O", "4f", 0.2007, 0.538, 0.4503], ["O", "4f", 0.4269, 0.5329, 0.1839]], "relaxed_in": "r²SCAN+U (U = 3 eV on W)", "starting_structure": "a calculated one from the Alexandria database"}, "ground_state": {"method": "r²SCAN+U", "program": "dft", "energy_above_hull_meV_per_atom": 10, "magnetic_order": "antiferromagnetic"}, "notes_on_the_results": {"notes": ["The second strongest line, at 329 cm⁻¹, is 96% as strong as the strongest, so a small error could make them change places.", "The Born charges, as means over directions and each element's atoms, are 4.25 for La, 6.45 for W and −2.75 for O. A line's dipole needn't follow from the mean Born charges, since their principal values run from −5.08 to −1.36 for O.", "The polar mode at 14 cm⁻¹ is so soft that a small error in the forces would move it far.", "The lowest vibration at Γ, at 14 cm⁻¹, is too near zero to tell whether the crystal would distort.", "The remaining notes are on the crystal's structure and ground state.", "The crystal's relaxation began in space group Cmcm with 22 atoms in the primitive cell, and didn't keep that symmetry.", "The lowest calculated mixture of competing phases rests on the fitted energy of W, with which that metal's compounds are usually off by 0.1 eV for each of its atoms, and seldom by over 0.3. Alloys and other metal-rich compounds of W are left out in r²SCAN+U, and one of them might lower the mixture."]}, "run_times": {"this_property": ["r²SCAN+U finite-difference Γ-point phonons with their ground state (22 atoms, 48 k-points, spin-polarised): 25 min on 16 vCPUs (AMD EPYC).", "r²SCAN+U single point with Berry-phase polarisation, 39 runs (22 atoms, 100 k-points, spin-polarised): 30 to 76 s each on 16 vCPUs (AMD EPYC), summing to 39 min.", "HSE06 single point (22 atoms, 16 k-points, spin-polarised): 9.4 min on 16 vCPUs (AMD EPYC).", "HSE06 DFPT permittivity and Born charges with their ground state (22 atoms, 16 k-points, further k-points of its own for the field's response, spin-polarised): 10 min on 32 vCPUs (AMD EPYC).", "Together these used 25 vCPU-hours."]}}